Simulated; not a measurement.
{"formula": "EuMg2", "space_group": "P6_3/mmc", "property": "altermagnetism and spin splitting", "method": {"name": "r²SCAN", "program": "dft", "known_error": "Its classing of a given order agreed with a second analysis for all 137 antiferromagnets in our tests, so it is as sure as the calculated order and structure."}, "notes": ["These values belong to the calculated collinear order, which may well not be the real one, and another order would have others.", "The remaining notes are on the crystal's structure and ground state.", "r²SCAN puts Eu's filled 4f levels too high, which narrows the gap of a compound of divalent Eu or closes it, and its volume can be 5% too small.", "r²SCAN can choose the wrong magnetic order in a metal."], "caution": "The crystal's structure or ground state is in some doubt; see the notes after the results.", "structure": {"cell": {"a": 6.296, "c": 10.198}, "sites": [["Eu", "4f", "1/3", "2/3", 0.0593], ["Mg", "2a", 0, 0, 0], ["Mg", "6h", 0.8331, 0.6662, 0.25]], "relaxed_in": "r²SCAN", "starting_structure": "a measured one from the Crystallography Open Database"}, "values": {"is_altermagnet": false, "largest_spin_moment_within_a_sphere_μB": 7.04, "best_other_order_less_best_altermagnet_meV_per_magnetic_atom": -16}, "ground_state": {"method": "r²SCAN", "program": "dft", "energy_above_hull_meV_per_atom": 0, "magnetic_order": "antiferromagnetic"}, "notes_on_the_results": {"notes": ["In the calculated order, spins are opposed in 1/3 of the Eu–Eu pairs at 3.83 Å and in all at 3.89 Å. The real crystal's pattern can be another.", "It isn't an altermagnet, since a translation takes one spin's atoms to the other's, which makes the two spins' bands the same at every k-point. Of the orders that were searched, the best altermagnet lies 16 meV per Eu higher. That compares the best order of each sort on the structure and k-points of the search's rougher runs, and so leaves out what each gains by relaxing.", "The remaining notes are on the crystal's structure and ground state.", "In its magnetic order, a distortion strains the crystal by up to 0.2% and shifts atoms by up to 0.02 Å, which is averaged out in the structure that is given."]}}